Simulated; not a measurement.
{"formula": "ZnAl2S4", "space_group": "Fd-3m", "property": "point defect", "of": {"defect": "F on S's site"}, "method": {"name": "HSE06 supercell at one k-point, with the atoms held where r²SCAN left them after a search in PBEsol, and corrected for its size", "program": "VASP 6.6.1, with our DFT code for the band gap and the permittivities, and pydefect 0.10.1 for the correction", "known_error": "Twenty donors' levels were 0.13 eV from measured ones on average, but the eight deeper than 0.1 eV were 0.3 off and the worst 1.2."}, "notes": ["Charges from +1 to −1 were calculated, in a supercell of 56 atoms whose images lie 10.0 Å apart. There, at one mean-value k-point, away from Γ, VASP relaxed ten defect structures with PBEsol, and then, with r²SCAN, the best at each charge that the defect held. A relaxation stops, often at its first step in the second functional, once it is predicted to gain under 4 meV more in the first or 8 meV in the second, and that gain is counted. One that runs out of steps may have up to 50 meV left. The size correction (after Kumagai and Oba) uses a static permittivity of 10.6.", "Only the nearest neighbours are listed, so longer bonds may be left out.", "The remaining notes are on the crystal's structure and ground state.", "The gap in r²SCAN is typically 20 to 30% too narrow, by our tests."], "caution": "Some of these results are doubtful; see the notes after them.", "structure": {"origin_choice": 2, "cell": {"a": 10.017}, "sites": [["Zn", "8a", 0.125, 0.125, 0.125], ["Al", "16d", 0.5, 0.5, 0.5], ["S", "32e", 0.2593, 0.2593, 0.2593]], "relaxed_in": "r²SCAN", "starting_structure": "a measured one from the Crystallography Open Database"}, "values": {"host_band_gap_eV": 3.43, "stable_charges": [1, -1], "further_charges_may_be_stable": true, "transition_levels": [{"charges": "+1/-1", "above_valence_band_eV": 3.24, "below_conduction_band_eV": 0.19}]}, "ground_state": {"method": "r²SCAN", "program": "our DFT code", "energy_above_hull_meV_per_atom": 0, "magnetic_order": "none"}, "notes_on_the_results": {"notes": ["VASP then ran HSE06 on three of the defect's structures and on the perfect cell, with the atoms held. Those are the states that were stable in r²SCAN or might become so, and the hybrid hasn't tested any other charge. The valence-band top is the perfect cell's highest level, moved by r²SCAN's step from its k-point to the true top, and the gap of 3.4 eV is HSE06's by our DFT code.", "As the Fermi level rises through the gap, the defect's charge goes from +1 to −1. (+1/−1) lies 3.24 eV above the valence-band top and 0.19 eV below the conduction-band bottom. It takes more than one electron at once, but there the charge 0 lies 0.09 eV higher, so near that a negative U isn't shown.", "Counting from the valence-band top, the study from r²SCAN's energies, in the same gap, has (+1/−1) at 3.24 eV.", "At a charge of +1, it has 2 Al at 1.98 Å, where S had 1 Zn at 2.33 Å and 3 Al at 2.41 Å (of which 1 Zn is now 3.35 Å away and 1 Al is now 2.85 Å away), and lies 0.6 Å off the site. At a charge of −1, it has 2 Al at 1.88 to 1.95 Å and 1 Zn at 2.41 Å, where S had 1 Zn at 2.33 Å and 3 Al at 2.41 Å (of which 1 Al is now 2.99 Å away), and lies 1.0 Å off the site, and one Zn atom has moved 1.4 Å towards the defect's site.", "HSE06 often makes so wide a gap too narrow, by a few tenths of an eV or, in the widest, by over 2 eV, so levels may lie further from one edge or both than is given, and one just inside the true gap may be missed."]}, "run_times": {"this_property": ["Our DFT code, r²SCAN single point (14 atoms, 4×4×4 k-mesh): 5 s on 4 vCPUs (Intel Xeon).", "Our DFT code, HSE06 single point with band energies (14 atoms, 4×4×4 k-mesh, bands at 1 k-point): 45 s on 16 vCPUs (Intel Xeon).", "Our DFT code, r²SCAN single point with band energies (14 atoms, 4×4×4 k-mesh, bands at 4 k-points): 5 s on 4 vCPUs (Intel Xeon).", "Our DFT code, r²SCAN DFPT Γ-point phonons, permittivity and Born charges with their ground state (14 atoms, 4×4×4 k-mesh, further k-points of its own for the field's response): 23 s on 16 vCPUs (Intel Xeon).", "pydefect, finite-size charge corrections, 11 runs: 2 to 4 s each on 4 vCPUs, summing to 27 s.", "Its runs, timed or not, include those on the perfect crystal, and the semilocal search for the defect's structures."]}}